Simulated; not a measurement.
{"formula": "MgZr2Sn", "space_group": "I4/mmm", "property": "relaxed structure and formation energy", "method": {"name": "r²SCAN", "program": "dft", "known_error": "On alloys and other crystals with few anions or none in our tests, it missed measured formation enthalpies by 0.05 eV per atom and volumes by 1.5% on average. Its competing phases and elements may have used any of our builds. Put on one zero, their energies agreed within 0.13 meV per atom in nine of ten, but about one magnetic run in fifty ended in another state."}, "notes": ["A learned potential took the relaxation's first steps, and DFT finished it. No distortion of lower symmetry was looked for, except any that an order of spins or orbitals brings, so the crystal may be unstable against one.", "The values with spin–orbit coupling rest on a further run, with no atom moved. All the others leave it out.", "The hull is built from a list of measured and predicted phases of these elements, in the same method. Most of those were relaxed by a learned potential and then loosely by DFT, which in a few left the potential's cell as it was.", "In our tests the cohesive energies of 22 transition metals missed by 0.4 eV per atom on average, and a compound carries its elements' errors in proportion.", "The states at the Fermi level are averaged over about 0.1 eV.", "The formation energy is relative to hcp Mg, ω-Zr (lower in r²SCAN than its usual form) and grey Sn.", "Our list of phases has no other structure of this formula, so none was compared.", "r²SCAN puts grey tin, the reference for Sn, about 0.1 eV per atom too far below white tin, the metal (against the real difference in Mehl et al., arXiv:2010.07168). So a metal's formation energy can be about 0.1 eV too high for each Sn atom, as our fit to measured intermetallics also finds, with a wide scatter. That changes its energy above the hull only where elemental Sn is a competing phase."], "structure": {"cell": {"a": 4.363, "c": 9.109}, "sites": [["Mg", "2a", 0, 0, 0], ["Zr", "4d", 0, 0.5, 0.25], ["Sn", "2b", 0, 0, 0.5]], "relaxed_in": "r²SCAN", "before_relaxation": {"source": "a calculated one from the Alexandria database", "space_group": "I4/mmm", "cell": {"a": 4.381, "c": 9.093}, "sites": [["Mg", "2a", 0, 0, 0], ["Zr", "4d", 0, 0.5, 0.25], ["Sn", "2b", 0, 0, 0.5]]}}, "values": {"formation_energy_eV_per_atom": -0.36, "energy_above_hull_meV_per_atom": 66, "cohesive_energy_eV_per_atom": 4.45, "band_gap_eV": 0.0, "states_at_fermi_level_per_eV_per_atom": 0.53, "unenhanced_sommerfeld_coefficient_mJ_per_K2_per_mol_of_atoms": 1.24, "density_g_per_cm3": 6.23, "volume_Å3_per_atom": 21.67, "magnetic_order": "none", "formation_energy_with_spin_orbit_eV_per_atom": -0.361, "band_gap_with_spin_orbit_eV": 0.0, "states_at_fermi_level_with_spin_orbit_per_eV_per_atom": 0.53, "dimensions_of_bonding": 3, "is_polar": false, "nearest_neighbours_Å": {"Mg–Sn": 3.08, "Zr–Zr": 3.08}, "neighbours": {"Mg": "4 Sn at 3.08 Å and 8 Zr at 3.15 Å [cuboctahedron]", "Zr": "4 Zr at 3.08 Å, 4 Mg at 3.15 Å and 4 Sn at 3.15 Å [cuboctahedron]", "Sn": "4 Mg at 3.08 Å and 8 Zr at 3.15 Å [cuboctahedron]"}, "lowest_mixture_of_other_formulas": [{"formula": "Zr5Sn3", "space_group": "P6_3/mcm", "share_of_atoms": 0.667, "formation_energy_eV_per_atom": -0.633, "structure_is_from": "the Materials Project"}, {"formula": "MgZr", "space_group": "P4/nmm", "share_of_atoms": 0.167, "formation_energy_eV_per_atom": -0.023, "structure_is_from": "OQMD"}, {"formula": "Mg", "share_of_atoms": 0.167}], "energy_above_that_mixture_meV_per_atom": 66}, "notes_on_the_results": {"notes": ["No lower state came from starting with parallel or opposed spins. The first, coarse run had moments, which died in the relaxation."]}, "run_times": {"relaxation_and_ground_state": ["The learned potential PET-MAD, first guess at the structure, which DFT may not use (4 atoms): 9 s on 4 vCPUs (Intel Xeon).", "r²SCAN single point, 12 runs: from 5 s (4 atoms, 400 k-points, light settings) to 14 s (8 atoms, 216 k-points, spin-polarised, light settings) on 4 vCPUs (AMD EPYC), summing to 1.7 min.", "r²SCAN relaxation, 2 runs (4 atoms, 432 k-points, spin-polarised, 5 steps): 15 to 17 s each on 4 vCPUs (AMD EPYC).", "r²SCAN relaxation (4 atoms, 15×15×15 k-mesh, 4 steps): 10 s on 16 vCPUs (AMD EPYC).", "r²SCAN single point with band energies (4 atoms, 600 k-points, bands at 307 k-points): 14 s on 4 vCPUs (AMD EPYC).", "r²SCAN single point with density of states (4 atoms, 2,025 k-points): 15 s on 4 vCPUs (AMD EPYC).", "r²SCAN+SOC single point with density of states (4 atoms, 2,025 k-points): 18 s on 16 vCPUs (AMD EPYC).", "Together these used 19 vCPU-minutes."]}}